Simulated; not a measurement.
{"formula": "Ba13In2", "space_group": "P-1", "property": "magnetic ground state among collinear orders", "method": {"name": "r²SCAN", "program": "dft", "known_error": "On metals with no moment on V to Ni or in an f shell in our tests, it told rightly whether a magnet has a net moment or is an antiferromagnet in 4 of 7, gave moments to 7 of 18 that have no magnetic order, and made weak magnets' moments several times too large. Its competing phases and elements may have used any of our builds. Put on one zero, their energies agreed within 0.13 meV per atom in nine of ten, but about one magnetic run in fifty ended in another state."}, "notes": ["The moments are spins alone, and a site's is that within a sphere whose radius is about 0.4 of its atom's shortest bond.", "A label such as Ba1 counts that element's sites, in the structure's order."], "caution": "Some of these results are doubtful; see the notes after them.", "values": {"magnetic_order": "antiferromagnetic", "kind_of_order_is_decided_in_this_method": true, "net_moment_μB_per_formula_unit": 0.0, "site_moments_μB": {"Ba1": [0.19, -0.19], "Ba4": [0.12, -0.12], "Ba5": [0.14, -0.14], "In": [0.17, -0.17]}}, "structure": {"cell": {"a": 8.293, "b": 10.417, "c": 11.392, "alpha": 114.66, "beta": 92.32, "gamma": 100.95}, "sites": [["Ba", "1a", 0, 0, 0], ["Ba", "2i", 0.0128, 0.4219, 0.6286], ["Ba", "2i", 0.1625, 0.9885, 0.6541], ["Ba", "2i", 0.2311, 0.41, 0.0068], ["Ba", "2i", 0.2955, 0.9124, 0.2532], ["Ba", "2i", 0.4212, 0.7662, 0.843], ["Ba", "2i", 0.5028, 0.658, 0.4254], ["In", "2i", 0.1883, 0.2819, 0.3163]], "relaxed_in": "r²SCAN", "starting_structure": "a calculated one from the Alexandria database"}, "ground_state": {"method": "r²SCAN", "program": "dft", "energy_above_hull_meV_per_atom": 27}, "notes_on_the_results": {"notes": ["By their coarse meshes of k-points, the list's energies can be several meV off.", "Spins are opposed in all of the Ba1–In pairs at 3.61 Å and in all of the Ba5–In pairs at 3.89 Å. DFT often gives a metal weak moments that the real one lacks, so this one's may not be real.", "This is the lowest state found from 19 collinear starts. The list's distances and energies, per magnetic atom, are from rougher runs with fewer k-points, on the structure relaxed from parallel spins. With the two compared states relaxed and with the full k-points, this state lies 27 meV per magnetic atom below the state that parallel spins led to. Some spins of a parallel start turned over by themselves, so there is no relaxed parallel state to compare with. One of the rougher runs did end with its spins parallel on Ba1 with In opposed (0.1 μB on In), at +4.5 on the list's scale. The list leaves out further states, from +4.5 up. The atoms that count as magnetic here are 38% of the Ba and all of the In."]}}